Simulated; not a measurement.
{"formula": "TiPd4Al5", "space_group": "P4/mmm", "property": "electric field gradients and quadrupole couplings", "method": {"name": "r²SCAN", "program": "our DFT code", "known_error": "In our tests on 74 crystals, 83 quadrupole couplings of various elements lay typically 10% from the measured ones, and within 25% four times in five, though small ones can be far off."}, "notes": ["The gradients are for atoms at rest. Vzz is the tensor's principal value of largest size. A coupling is the size of eQVzz/h, for the isotope's tabulated quadrupole moment Q (Stone, IAEA, INDC(NDS)-0833, 2021). A site's number counts its element's sites in the structure's order."], "caution": "Some of these results are doubtful; see the notes after them.", "structure": {"cell": {"a": 2.999, "c": 16.24}, "sites": [["Ti", "1a", 0, 0, 0], ["Pd", "2g", 0, 0, 0.2109], ["Pd", "2g", 0, 0, 0.4031], ["Al", "1d", 0.5, 0.5, 0.5], ["Al", "2h", 0.5, 0.5, 0.1142], ["Al", "2h", 0.5, 0.5, 0.307]], "relaxed_in": "r²SCAN", "starting_structure": "a calculated one from the Alexandria database"}, "values": {"sites": {"Ti": {"Vzz_1e21_V_per_m2": 3.51, "asymmetry": 0.0, "isotope": "49Ti", "quadrupole_coupling_size_MHz": 21.0, "highest_NQR_line_MHz": 4.5}, "Pd1": {"Vzz_1e21_V_per_m2": 1.65, "asymmetry": 0.0, "isotope": "105Pd", "quadrupole_coupling_size_MHz": 26.3, "highest_NQR_line_MHz": 7.88}, "Pd2": {"Vzz_1e21_V_per_m2": 1.63, "asymmetry": 0.0, "isotope": "105Pd", "quadrupole_coupling_size_MHz": 26.1, "highest_NQR_line_MHz": 7.82}, "Al1": {"Vzz_1e21_V_per_m2": -0.18, "asymmetry": 0.0, "Vzz_axis": "along c", "isotope": "27Al", "quadrupole_coupling_size_MHz": 0.651, "highest_NQR_line_MHz": 0.195}, "Al2": {"Vzz_1e21_V_per_m2": -0.61, "asymmetry": 0.0, "Vzz_axis": "along c", "isotope": "27Al", "quadrupole_coupling_size_MHz": 2.17, "highest_NQR_line_MHz": 0.65}, "Al3": {"Vzz_1e21_V_per_m2": 0.02}}}, "ground_state": {"method": "r²SCAN", "program": "our DFT code", "energy_above_hull_meV_per_atom": 32, "magnetic_order": "none"}, "notes_on_the_results": {"notes": ["At Al1, a coarser mesh of k-points changes the gradient by 5%.", "By Löwdin's projections, Al1's p orbital along the axis of Vzz holds 0.77 electrons, and the two across it 0.75 each on average; Al2's p orbital along the axis of Vzz holds 0.84 electrons, and the two across it 0.78 each on average; Al3's p orbital along the axis of Vzz holds 0.76 electrons, and the two across it 0.76 each on average. These counts move charge from anions to cations, so they compare only between sites with like neighbours, and to about 0.03 electron. In our tests an imbalance of under 0.2 electron followed the gradient poorly.", "The gradient at Pd1 and Pd2 is what is left of large parts that cancel. In our repeats of gradients over 0.3 × 10²¹ V/m² that passed our other checks, our DFT code's and VASP's sizes differed by over a quarter at 3 of 36 sites of Pd and 12 of 55 of Pt.", "At Ti, Pd1 and Pd2, a coarser mesh of k-points may change the gradient by up to a quarter, or by 0.04 × 10²¹ V/m² where it is small.", "At Al3 the asymmetry comes out as 0.00, with Vzz along c, and 27Al's coupling and highest NQR line as 0.075 and 0.022 MHz. Only Vzz is given as a value, and it shows only that the gradient is near zero, since in a metal so small a one may be mostly the k-mesh's noise."]}, "run_times": {"this_property": ["Our DFT code, r²SCAN single point with electric field gradients, 2 runs (10 atoms): 11 s (2,700 k-points) and 15 s (1,350 k-points) on 16 vCPUs.", "Our DFT code, r²SCAN single point (10 atoms, 576 k-points): 22 s on 4 vCPUs (Intel Xeon).", "Together these used 8.4 vCPU-minutes."]}}